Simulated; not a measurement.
{"formula": "CuHg2GaS4", "space_group": "I-4", "property": "self-trapping of a carrier as a small polaron", "of": {"carrier": "electron"}, "method": {"name": "r²SCAN supercell at one k-point, searched from several distortions in PBEsol, with the carrier's self-interaction avoided by taking its energy from an orbital of the distorted, neutral cell and its forces from a run with a twentieth of it", "program": "VASP 6.6.1, with our DFT code for the permittivities", "known_error": "In 34 cases in oxides and halides, of which only three were free holes, it agreed with measurement on whether a carrier traps itself."}, "notes": ["A starting distortion around a single atom was calculated for Hg, and for no other element.", "Only a few of the crystal's bonds and sites were distorted, so a trap elsewhere isn't ruled out.", "The values leave out spin–orbit coupling.", "The remaining notes are on the crystal's structure and ground state.", "r²SCAN puts Cu's and Ag's filled d levels too high, so such a compound's gap is typically 0.6 to 1.1 eV too narrow, and can close."], "values": {"trapping_energy_eV": 0.0}, "structure": {"cell": {"a": 5.661, "c": 10.972}, "sites": [["Cu", "2a", 0, 0, 0], ["Hg", "2b", 0, 0, 0.5], ["Hg", "2c", 0, 0.5, 0.25], ["Ga", "2d", 0, 0.5, 0.75], ["S", "8g", 0.2075, 0.2506, 0.8758]], "relaxed_in": "r²SCAN", "starting_structure": "a calculated one from the Alexandria database"}, "ground_state": {"method": "r²SCAN", "program": "our DFT code", "energy_above_hull_meV_per_atom": 17, "magnetic_order": "none"}, "notes_on_the_results": {"notes": ["The supercell has 48 atoms, and its images lie 10.5 Å apart. In that cell, at one mean-value k-point, away from Γ, VASP relaxed three starting distortions with PBEsol, in which none bound the electron, and then the likeliest of them with r²SCAN. In r²SCAN, at that k-point, the undistorted cell's lowest empty orbital is 54% on S, 28% on Hg, 10% on Cu and 8% on Ga, counting only what lies within spheres about the atoms, which would miss much of it if it is s-like.", "No self-trapped electron was found. From the likeliest starting structure it spread too far to count as localised in both functionals, even when the forces that it exerts on the atoms were artificially increased. So the trapping energy is given as 0. A large polaron, wider than the cell, isn't ruled out."]}, "run_times": {"this_property": ["Our DFT code, r²SCAN single point (8 atoms, 4×4×4 k-mesh): 7 s on 4 vCPUs (AMD EPYC).", "Our DFT code, r²SCAN DFPT permittivity and Born charges with their ground state (8 atoms, 4×4×4 k-mesh): 1.9 min on 16 vCPUs (AMD EPYC).", "Our DFT code, r²SCAN DFPT Γ-point phonons with their ground state (8 atoms, 4×4×4 k-mesh): 7.2 min on 16 vCPUs (AMD EPYC).", "pydefect, finite-size charge corrections: 3 s on 4 vCPUs (Intel Xeon)."]}}